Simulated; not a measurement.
{"material": "amorphous Ge₁₄Sb₆Te₈₀", "family": "selector and phase-change alloys", "design": {"base": "Te", "second": "Sb", "second_percent": 6, "third": "Ge", "third_percent": 14, "fourth": null, "fourth_percent": 0}, "nominal_atomic_percent": {"Ge": 14.0, "Sb": 6.0, "Te": 80.0}, "method": "One cell of this glass, which learned potentials quenched from the melt and DFT then relaxed. One cell's values scatter about the glass's. The melts were cooled under a load, which was chosen to bring six trial glasses near their measured densities. So fast a quench leaves more disorder than a real glass has, and the composition may really crystallise or unmix. VASP then calculated the cells in r²SCAN+rVV10 at one k-point, without spin. A cell counts as relaxed if no force is over 0.15 eV/Å. A learned potential proposes how the ions follow a strain or a field, and directions in which it slides are pinned. That can leave one cell's modulus a fifth too high. The moduli are Voigt's averages, an upper bound. Neighbours are counted within 0.4 Å of the sum of their covalent radii but not across four-membered rings, and their means are over the atoms. The mean bond length averages each kind of bond's median. The formation energy is from the elements' crystals and molecules, whose runs had their own cutoff and k-meshes, with no correction. The electrons' responses are plain r²SCAN's. The spectrum is of independent electrons on a finer mesh, with the empty bands raised by HSE06's shift. Tauc's line is fitted where α is 100,000 to 400,000 per cm. The index is at 1550 nm, from that spectrum alone. The index leaves out the defects' absorption, below the Tauc gap or under 0.25 eV in r²SCAN. A nearly gapless cell's index can be a fifth from the others'.", "check_against_measurements": {"summary": "Against measurements on chalcogenide films and glasses, this method's mean error, and its root-mean-square error in a change, were: density 3% low and 4% (32 cases, and 1 with no value); Young's modulus 14% low and 20% (32 cases); index 7% high and 11% (18 cases); dielectric constant κ 4% high and 24% (8 cases, and 2 with no value); Tauc gap 22% low and 29% (27 cases). Over amorphous materials of all sorts, they were 1% high and 2% for 50 bond lengths, and 1% high and 13% for 53 coordination numbers. Between like materials the Tauc gap did no better than predicting no change. There were too few cases to judge dielectric constant κ. No formation energy or thermal conductivity was compared.", "properties": {"density": {"bar": "met", "least_change_taken_as_resolved": "10%"}, "Young's modulus": {"bar": "missed, with an error in a change of 20%, against a bar of 13% and 44% for predicting no change", "least_change_taken_as_resolved": "22%"}, "refractive index": {"bar": "missed, with an error in a change of 11%, against a bar of 3.5% and 22% for predicting no change", "least_change_taken_as_resolved": "13%"}, "mean bond length": {"bar": "missed, with an error in a change of 2.7% among films, against a bar of 2% and 22% for predicting no change", "least_change_taken_as_resolved": "4%"}, "mean coordination number": {"bar": "missed, with an error in a change of 13% (15% among films), against a bar of 10% and 69% for predicting no change", "least_change_taken_as_resolved": "17%"}}, "failed": {"Tauc gap, between like materials": "an error in a change of 29%, against a bar of 9% and 24% for predicting no change"}}, "atoms_in_the_cell": {"Ge": 14, "Sb": 6, "Te": 80}, "density_g_per_cm3": 5.648, "youngs_modulus_gpa": 19.342, "mean_coordination": 2.44, "mean_bond_length_angstrom": 2.775, "formation_energy_ev_per_atom": 0.078, "bulk_modulus_gpa": 15.569, "shear_modulus_gpa": 7.48, "failures": [], "structure_from_the_learned_potential": {"cubic_cell_side_angstrom": 15.013, "positions_angstrom": {"Ge": [[9.71, 4.956, 8.848], [7.866, 14.879, 5.916], [3.911, 14.97, 14.46], [10.699, 0.064, 3.715], [2.705, 8.106, 9.576], [2.296, 5.849, 0.42], [5.106, 11.735, 0.996], [1.284, 9.998, 6.211], [9.883, 3.327, 5.374], [9.394, 5.515, 14.186], [0.135, 14.006, 0.729], [2.112, 13.618, 6.859], [0.364, 6.922, 6.539], [8.77, 7.108, 6.135]], "Sb": [[9.442, 10.427, 9.249], [3.668, 8.51, 12.886], [6.69, 10.889, 6.703], [6.275, 3.755, 6.938], [13.279, 9.529, 9.742], [11.017, 3.096, 11.748]], "Te": [[8.481, 4.269, 11.26], [1.784, 10.281, 14.679], [2.19, 4.605, 13.168], [1.043, 8.278, 3.981], [10.931, 7.973, 9.997], [10.493, 8.933, 14.378], [0.429, 7.74, 0.491], [9.865, 11.139, 12.048], [2.24, 14.477, 10.658], [4.953, 1.347, 5.576], [7.75, 12.984, 8.438], [7.528, 10.895, 0.365], [4.766, 6.738, 0.303], [2.574, 2.87, 5.558], [10.484, 6.931, 1.297], [4.516, 6.658, 10.779], [0.548, 12.533, 8.695], [3.552, 8.712, 7.187], [1.103, 2.545, 7.996], [3.668, 9.735, 1.854], [0.641, 0.002, 5.19], [7.884, 7.123, 12.561], [13.248, 0.166, 12.192], [12.142, 1.821, 5.534], [11.262, 3.509, 2.735], [11.162, 14.415, 14.507], [5.304, 3.052, 9.502], [11.93, 12.133, 10.036], [3.37, 5.841, 6.553], [7.497, 4.28, 0.884], [12.475, 10.542, 0.505], [10.16, 13.353, 5.783], [3.822, 15.012, 8.291], [7.149, 1.507, 13.137], [2.466, 4.367, 2.58], [0.127, 13.391, 13.208], [13.035, 13.073, 7.495], [4.907, 13.629, 2.854], [13.186, 8.976, 3.921], [0.452, 11.872, 2.198], [7.26, 12.716, 4.227], [12.751, 8.22, 6.55], [3.938, 1.225, 12.188], [7.919, 8.095, 2.424], [8.737, 13.761, 12.437], [5.334, 11.942, 9.701], [8.42, 1.637, 3.773], [14.094, 9.712, 12.394], [11.092, 11.372, 2.733], [13.418, 4.084, 14.455], [0.152, 2.853, 2.109], [9.309, 2.294, 14.916], [0.506, 7.205, 12.526], [11.108, 5.875, 6.08], [5.663, 9.224, 4.01], [2.762, 4.309, 9.488], [14.169, 12.777, 4.497], [6.457, 9.693, 12.983], [3.843, 6.865, 3.913], [3.869, 12.427, 13.775], [8.663, 2.466, 7.828], [9.453, 13.438, 1.602], [12.525, 1.189, 8.311], [7.656, 5.899, 4.109], [12.026, 5.678, 12.629], [6.621, 9.432, 9.409], [5.315, 4.196, 14.097], [14.958, 2.503, 12.843], [9.239, 9.689, 6.009], [7.349, 6.481, 8.202], [13.549, 5.057, 3.122], [2.73, 10.386, 10.819], [10.093, 0.134, 10.4], [12.442, 3.829, 9.393], [13.089, 0.405, 1.454], [0.403, 6.803, 9.481], [2.202, 0.522, 1.381], [3.221, 11.744, 5.464], [14.565, 4.426, 5.85], [6.249, 0.272, 0.574]]}}, "structure_relaxed_by_dft": {"cubic_cell_side_angstrom": 15.204, "positions_angstrom": {"Ge": [[9.867, 4.996, 8.995], [8.016, 0.01, 6.111], [3.739, 15.088, 14.707], [10.945, 0.112, 3.727], [2.925, 8.203, 9.794], [2.316, 5.971, 0.347], [4.903, 11.753, 0.998], [1.593, 10.047, 6.632], [10.192, 3.402, 5.39], [9.749, 5.283, 14.389], [15.165, 14.201, 0.639], [2.213, 13.694, 6.894], [0.316, 6.983, 6.647], [8.986, 7.217, 6.234]], "Sb": [[9.575, 10.685, 9.547], [4.13, 8.807, 13.104], [6.914, 11.091, 6.716], [6.482, 3.947, 6.991], [13.397, 9.799, 9.996], [10.931, 3.001, 12.062]], "Te": [[8.395, 4.31, 11.3], [1.488, 10.183, 15.04], [2.246, 4.713, 13.297], [1.094, 8.484, 4.394], [10.994, 8.21, 10.118], [10.433, 9.056, 14.502], [0.294, 7.664, 0.611], [10.006, 11.473, 12.299], [2.1, 14.67, 10.682], [5.085, 1.43, 5.597], [7.779, 13.236, 8.434], [7.28, 10.824, 0.415], [4.813, 6.835, 0.354], [2.796, 2.979, 5.579], [10.72, 6.978, 1.131], [4.717, 6.83, 11.119], [0.674, 12.561, 8.741], [3.869, 8.694, 7.391], [1.342, 2.507, 7.968], [3.475, 9.726, 1.872], [0.844, 0.116, 5.33], [8.254, 6.781, 12.663], [13.407, 0.317, 12.366], [12.413, 1.879, 5.719], [11.422, 3.643, 2.8], [11.278, 14.689, 14.678], [5.439, 3.092, 9.487], [12.238, 12.425, 10.155], [3.599, 5.868, 6.662], [7.636, 4.313, 0.868], [12.373, 10.713, 0.454], [10.206, 13.583, 5.825], [3.921, 15.03, 8.452], [6.894, 1.437, 13.28], [2.57, 4.381, 2.408], [15.192, 13.601, 13.275], [13.359, 12.755, 7.524], [4.942, 13.63, 2.827], [13.615, 9.494, 4.349], [0.183, 12.097, 2.211], [7.579, 13.013, 4.377], [12.971, 8.323, 6.8], [3.711, 1.182, 12.427], [8.123, 8.006, 2.394], [8.615, 13.975, 12.623], [5.283, 12.245, 9.527], [8.672, 1.719, 3.822], [14.17, 9.766, 12.672], [11.008, 11.594, 2.65], [13.503, 4.145, 14.335], [0.192, 3.038, 1.976], [9.003, 2.02, 15.094], [0.561, 7.322, 12.581], [11.337, 5.973, 6.273], [5.784, 9.105, 3.948], [2.922, 4.244, 9.546], [14.238, 13.421, 4.462], [6.758, 10.051, 12.974], [4.06, 6.872, 3.986], [3.516, 12.535, 14.078], [8.833, 2.592, 7.946], [9.574, 13.813, 1.616], [12.461, 1.042, 8.376], [7.973, 5.919, 4.193], [12.226, 5.707, 12.421], [6.798, 9.736, 9.647], [5.327, 4.259, 14.362], [0.064, 2.525, 12.991], [9.447, 9.784, 6.068], [7.527, 6.535, 8.298], [13.771, 5.195, 3.119], [2.919, 10.51, 10.966], [9.904, 0.277, 10.677], [12.522, 3.53, 9.732], [13.189, 0.557, 1.268], [0.568, 6.998, 9.784], [2.008, 0.505, 1.395], [3.19, 11.813, 5.417], [14.808, 4.588, 5.69], [6.09, 0.13, 0.619]]}}, "run_times": ["melt and quench on a learned NEP in LAMMPS, and an anneal on PET-MAD-S 1.6, 6 runs (100 atoms): 606 to 1,105 s each on 4 vCPUs (AMD EPYC, Intel Xeon).", "r²SCAN+rVV10 relaxation in VASP, 6 runs (100 atoms): 718 to 5,359 s each on 16 vCPUs (AMD EPYC, Intel Xeon).", "a step, with no result, 3 runs: 61 to 145 s each on 16 vCPUs (AMD EPYC, Intel Xeon).", "r²SCAN+rVV10 elastic constants in VASP, 5 runs (100 atoms): 1,335 to 2,289 s each on 16 vCPUs (AMD EPYC).", "HSE06 levels in VASP, 3 runs (100 atoms): 166 to 254 s each on 16 vCPUs (AMD EPYC, Intel Xeon).", "r²SCAN optical spectrum in VASP, 3 runs (100 atoms): 735 to 1,233 s each on 16 vCPUs (AMD EPYC)."]}